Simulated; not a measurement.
{"series": "Ions by the loss of Br from GeBr2X, in the gas", "what_changes": "the ligand X", "about": "These values are gathered from the members' own records, and the series may have further members that aren't given here. A pair of members is compared in the methods that have both. The methods disagree on it if two put it in opposite orders, each by more than any stated margin, and it's otherwise too close to tell if one is within that margin. Signs are counted likewise. A percentage is null where the mean size is within the margin. Agreement between methods doesn't show that they're right.", "quantities": [{"quantity": "the threshold at 0 K of dissociative attachment, with the electron on what is lost, in eV", "methods_and_checks": ["A threshold is the least energy that an electron has to bring for the parts at rest, with no barrier or resonance calculated, and a negative one means that the step gives out energy. Single points in PySCF, in a triple-zeta basis with diffuse functions (quadruple zeta for CCSD(T)), on ωB97X-D3(BJ) structures, with a shared spin–orbit shift and, unless the value is vertical, zero-point energy. A member may never have been made. Each ion has the lowest form that any start reached. Other isomers weren't searched for, and may lie lower. Thresholds of attachment aren't checked against measurements."], "members": [{"member": "e⁻ + GeHBr2 → GeHBr + Br⁻ (X = H)", "ωB97M-V": -1.33, "PBE0-D3(BJ)": -1.1, "r²SCAN-D4": -1.05, "B2GP-PLYP-D3(BJ)": -1.19, "CCSD(T)": -1.31}, {"member": "e⁻ + GeMeBr2 → GeMeBr + Br⁻ (X = Me)", "ωB97M-V": -1.29, "PBE0-D3(BJ)": -1.06, "r²SCAN-D4": -1.02, "B2GP-PLYP-D3(BJ)": -1.15, "CCSD(T)": -1.27}, {"member": "e⁻ + GeFBr2 → GeFBr + Br⁻ (X = F)", "ωB97M-V": -2.03, "PBE0-D3(BJ)": -1.81, "r²SCAN-D4": -1.76, "B2GP-PLYP-D3(BJ)": -1.91, "CCSD(T)": -2.0}, {"member": "e⁻ + GeClBr2 → GeClBr + Br⁻ (X = Cl)", "ωB97M-V": -1.91, "PBE0-D3(BJ)": -1.7, "r²SCAN-D4": -1.67, "B2GP-PLYP-D3(BJ)": -1.79, "CCSD(T)": -1.89}, {"member": "e⁻ + GeBr3 → GeBr2 + Br⁻ (X = Br)", "ωB97M-V": -1.85, "PBE0-D3(BJ)": -1.65, "r²SCAN-D4": -1.62, "B2GP-PLYP-D3(BJ)": -1.74, "CCSD(T)": -1.84}, {"member": "e⁻ + GeBr2I → GeBrI + Br⁻ (X = I)", "ωB97M-V": -1.75, "PBE0-D3(BJ)": -1.56, "r²SCAN-D4": -1.53, "B2GP-PLYP-D3(BJ)": -1.64, "CCSD(T)": -1.74}], "agreement": {"margin": 0.05, "all methods": {"on_each_member's_sign": {"agree": 6, "disagree": 0}, "on_each_pair's_order": {"agree": 13, "disagree": 0, "too_close_to_tell": 2}}, "PBE0-D3(BJ) against ωB97M-V": {"on_each_member's_sign": {"agree": 6, "disagree": 0}, "on_each_pair's_order": {"agree": 13, "disagree": 0, "too_close_to_tell": 2}, "mean_difference": 0.213, "mean_absolute_difference_as_percent_of_the_mean_size": 12.6, "mean_absolute_difference_in_changes_between_members_as_percent_of_their_mean_size": 5.4}, "r²SCAN-D4 against ωB97M-V": {"on_each_member's_sign": {"agree": 6, "disagree": 0}, "on_each_pair's_order": {"agree": 13, "disagree": 0, "too_close_to_tell": 2}, "mean_difference": 0.252, "mean_absolute_difference_as_percent_of_the_mean_size": 14.9, "mean_absolute_difference_in_changes_between_members_as_percent_of_their_mean_size": 8.1}, "B2GP-PLYP-D3(BJ) against ωB97M-V": {"on_each_member's_sign": {"agree": 6, "disagree": 0}, "on_each_pair's_order": {"agree": 13, "disagree": 0, "too_close_to_tell": 2}, "mean_difference": 0.123, "mean_absolute_difference_as_percent_of_the_mean_size": 7.3, "mean_absolute_difference_in_changes_between_members_as_percent_of_their_mean_size": 4.3}, "CCSD(T) against ωB97M-V": {"on_each_member's_sign": {"agree": 6, "disagree": 0}, "on_each_pair's_order": {"agree": 13, "disagree": 0, "too_close_to_tell": 2}, "mean_difference": 0.0183, "mean_absolute_difference_as_percent_of_the_mean_size": 1.1, "mean_absolute_difference_in_changes_between_members_as_percent_of_their_mean_size": 2.3}}}, {"quantity": "the threshold at 0 K of dissociative ionisation, in eV", "methods_and_checks": ["A threshold is the least energy that an electron has to bring for the parts at rest, with no barrier or resonance calculated, and a negative one means that the step gives out energy. Single points in PySCF, in a triple-zeta basis with diffuse functions (quadruple zeta for CCSD(T)), on ωB97X-D3(BJ) structures, with a shared spin–orbit shift and, unless the value is vertical, zero-point energy. A member may never have been made. Each ion has the lowest form that any start reached. Other isomers weren't searched for, and may lie lower. The check that follows covers only the members that are marked as within it. On 16 measured thresholds of dissociative ionisation (of halomethanes, three hydrides and three carbonyls), ωB97M-V is off by a mean of 0.25 eV (2.1%), which passes the limit of 3% that was set beforehand, as do its trends."], "members": [{"member": "e⁻ + GeHBr2 → GeHBr⁺ + Br + 2 e⁻ (X = H)", "ωB97M-V": 11.1, "PBE0-D3(BJ)": 11.26, "r²SCAN-D4": 11.34, "B2GP-PLYP-D3(BJ)": 11.17, "CCSD(T)": 11.2}, {"member": "e⁻ + GeMeBr2 → GeMeBr⁺ + Br + 2 e⁻ (X = Me)", "ωB97M-V": 10.6, "PBE0-D3(BJ)": 10.74, "r²SCAN-D4": 10.81, "B2GP-PLYP-D3(BJ)": 10.69, "CCSD(T)": 10.71}, {"member": "e⁻ + GeFBr2 → GeFBr⁺ + Br + 2 e⁻ (X = F)", "ωB97M-V": 11.55, "PBE0-D3(BJ)": 11.73, "r²SCAN-D4": 11.81, "B2GP-PLYP-D3(BJ)": 11.65, "CCSD(T)": 11.66}, {"member": "e⁻ + GeClBr2 → GeClBr⁺ + Br + 2 e⁻ (X = Cl)", "ωB97M-V": 11.18, "PBE0-D3(BJ)": 11.33, "r²SCAN-D4": 11.39, "B2GP-PLYP-D3(BJ)": 11.26, "CCSD(T)": 11.26}, {"member": "e⁻ + GeBr3 → GeBr2⁺ + Br + 2 e⁻ (X = Br)", "ωB97M-V": 11.01, "PBE0-D3(BJ)": 11.15, "r²SCAN-D4": 11.21, "B2GP-PLYP-D3(BJ)": 11.08, "CCSD(T)": 11.08}, {"member": "e⁻ + GeBr2I → GeBrI⁺ + Br + 2 e⁻ (X = I)", "ωB97M-V": 10.75, "PBE0-D3(BJ)": 10.87, "r²SCAN-D4": 10.91, "B2GP-PLYP-D3(BJ)": 10.78, "CCSD(T)": 10.78}], "agreement": {"margin": 0.05, "all methods": {"on_each_member's_sign": {"agree": 6, "disagree": 0}, "on_each_pair's_order": {"agree": 14, "disagree": 0, "too_close_to_tell": 1}}, "PBE0-D3(BJ) against ωB97M-V": {"on_each_member's_sign": {"agree": 6, "disagree": 0}, "on_each_pair's_order": {"agree": 15, "disagree": 0}, "mean_difference": 0.148, "mean_absolute_difference_as_percent_of_the_mean_size": 1.3, "mean_absolute_difference_in_changes_between_members_as_percent_of_their_mean_size": 6.0}, "r²SCAN-D4 against ωB97M-V": {"on_each_member's_sign": {"agree": 6, "disagree": 0}, "on_each_pair's_order": {"agree": 14, "disagree": 0, "too_close_to_tell": 1}, "mean_difference": 0.213, "mean_absolute_difference_as_percent_of_the_mean_size": 1.9, "mean_absolute_difference_in_changes_between_members_as_percent_of_their_mean_size": 10.1}, "B2GP-PLYP-D3(BJ) against ωB97M-V": {"on_each_member's_sign": {"agree": 6, "disagree": 0}, "on_each_pair's_order": {"agree": 15, "disagree": 0}, "mean_difference": 0.0733, "mean_absolute_difference_as_percent_of_the_mean_size": 0.7, "mean_absolute_difference_in_changes_between_members_as_percent_of_their_mean_size": 6.9}, "CCSD(T) against ωB97M-V": {"on_each_member's_sign": {"agree": 6, "disagree": 0}, "on_each_pair's_order": {"agree": 15, "disagree": 0}, "mean_difference": 0.0833, "mean_absolute_difference_as_percent_of_the_mean_size": 0.8, "mean_absolute_difference_in_changes_between_members_as_percent_of_their_mean_size": 8.8}}}, {"quantity": "the threshold at 0 K of dissociative attachment, with the electron on what remains, in eV", "methods_and_checks": ["A threshold is the least energy that an electron has to bring for the parts at rest, with no barrier or resonance calculated, and a negative one means that the step gives out energy. Single points in PySCF, in a triple-zeta basis with diffuse functions (quadruple zeta for CCSD(T)), on ωB97X-D3(BJ) structures, with a shared spin–orbit shift and, unless the value is vertical, zero-point energy. A member may never have been made. Each ion has the lowest form that any start reached. Other isomers weren't searched for, and may lie lower. Thresholds of attachment aren't checked against measurements."], "members": [{"member": "e⁻ + GeHBr2 → GeHBr⁻ + Br (X = H)", "ωB97M-V": 0.54, "PBE0-D3(BJ)": 0.72, "r²SCAN-D4": 0.75, "B2GP-PLYP-D3(BJ)": 0.69, "CCSD(T)": 0.55}, {"member": "e⁻ + GeMeBr2 → GeMeBr⁻ + Br (X = Me)", "ωB97M-V": 0.85, "PBE0-D3(BJ)": 1.04, "r²SCAN-D4": 1.08, "B2GP-PLYP-D3(BJ)": 0.99, "CCSD(T)": 0.85}, {"member": "e⁻ + GeFBr2 → GeFBr⁻ + Br (X = F)", "ωB97M-V": -0.02, "PBE0-D3(BJ)": 0.17, "r²SCAN-D4": 0.24, "B2GP-PLYP-D3(BJ)": 0.12, "CCSD(T)": 0.02}, {"member": "e⁻ + GeClBr2 → GeClBr⁻ + Br (X = Cl)", "ωB97M-V": -0.2, "PBE0-D3(BJ)": -0.01, "r²SCAN-D4": 0.05, "B2GP-PLYP-D3(BJ)": -0.06, "CCSD(T)": -0.17}, {"member": "e⁻ + GeBr3 → GeBr2⁻ + Br (X = Br)", "ωB97M-V": -0.24, "PBE0-D3(BJ)": -0.04, "r²SCAN-D4": 0.01, "B2GP-PLYP-D3(BJ)": -0.1, "CCSD(T)": -0.22}, {"member": "e⁻ + GeBr2I → GeBrI⁻ + Br (X = I)", "ωB97M-V": -0.28, "PBE0-D3(BJ)": -0.08, "r²SCAN-D4": -0.03, "B2GP-PLYP-D3(BJ)": -0.12, "CCSD(T)": -0.25}], "agreement": {"margin": 0.05, "all methods": {"on_each_member's_sign": {"agree": 2, "disagree": 0, "too_close_to_tell": 4}, "on_each_pair's_order": {"agree": 13, "disagree": 0, "too_close_to_tell": 2}}, "PBE0-D3(BJ) against ωB97M-V": {"on_each_member's_sign": {"agree": 3, "disagree": 0, "too_close_to_tell": 3}, "on_each_pair's_order": {"agree": 13, "disagree": 0, "too_close_to_tell": 2}, "mean_difference": 0.192, "mean_absolute_difference_as_percent_of_the_mean_size": 54.0, "mean_absolute_difference_in_changes_between_members_as_percent_of_their_mean_size": 1.6}, "r²SCAN-D4 against ωB97M-V": {"on_each_member's_sign": {"agree": 2, "disagree": 0, "too_close_to_tell": 4}, "on_each_pair's_order": {"agree": 13, "disagree": 0, "too_close_to_tell": 2}, "mean_difference": 0.242, "mean_absolute_difference_as_percent_of_the_mean_size": 68.1, "mean_absolute_difference_in_changes_between_members_as_percent_of_their_mean_size": 3.8}, "B2GP-PLYP-D3(BJ) against ωB97M-V": {"on_each_member's_sign": {"agree": 5, "disagree": 0, "too_close_to_tell": 1}, "on_each_pair's_order": {"agree": 13, "disagree": 0, "too_close_to_tell": 2}, "mean_difference": 0.145, "mean_absolute_difference_as_percent_of_the_mean_size": 40.8, "mean_absolute_difference_in_changes_between_members_as_percent_of_their_mean_size": 1.6}, "CCSD(T) against ωB97M-V": {"on_each_member's_sign": {"agree": 5, "disagree": 0, "too_close_to_tell": 1}, "on_each_pair's_order": {"agree": 13, "disagree": 0, "too_close_to_tell": 2}, "mean_difference": 0.0217, "mean_absolute_difference_as_percent_of_the_mean_size": 6.1, "mean_absolute_difference_in_changes_between_members_as_percent_of_their_mean_size": 3.3}}}]}